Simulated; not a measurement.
{"material": "amorphous SiO₂/largely crystalline HfO₂ with an oxide layer of P, at 3.6×10¹⁴ cations/cm²", "family": "thinner and thicker dipole layers between amorphous silica and largely crystalline hafnia", "design": {"dopant": "P", "codopant": null, "share": 50, "cations": 4}, "added_cations_1e14_per_cm2": {"P": 3.63}, "method": "Learned potentials made this structure. NEP89 quenched the two films, and PET-MAD relaxed them, and then, with every mass set to 25 u, melted the middle of the stack at 5000 K, held it at 3200 K for 4.5 ps, cooled it to 1400 K in 9 ps and then to 100 K, and relaxed it. r²SCAN at 500 eV (PAW, Γ point, dipole correction) then relaxed it for up to 12 steps, towards 0.12 eV/Å. Atoms tagged 0 stayed where the potentials put them, and those tagged 2 moved as one body. The undoped stacks' and crystalline oxides' values were calculated beforehand in the DFT code, with the same PAW files. A threshold shift is the vacuum step of a blank, which is the same stack with a layer of HfO₂, less this stack's. In trials with P alone, at eight cations a cell, no chain of bonds joined the silica to the hafnia in 3 of 16 cells. The shift of such a cell is that of two separate faces with the oxide between them, and not of a bonded gate stack. The blank's layer has as many cations as this one. What HSE06 adds to the blank is taken from a blank with eight. No cell was tested for whether bonds still join the silica to the hafnia.", "check_against_measurements": "At this dose the method failed its check. With La, Al and Y, mean shifts from the blank were 0.165 V off, where predicting no shift gives 0.166, though the three came out in the measured order. From the stack with no layer, which wasn't the check's zero, they were 0.05 V off. The measured values were interpolated or scaled from other doses, and the other elements and quantities are unchecked at this one. No measured shift was compared for P.", "limits": "There is no silicon channel, gate metal or fixed charge, and the layer was put at the interface by hand. The potentials have no explicit long-range electrostatics. PET-MAD's energies favour large dipoles more than r²SCAN's do, so it probably exaggerates differences between layers. The slab's free faces can set its gap. The melt's height is fixed by an assumed volume for each oxide, which the added thickness mostly repeats.", "note": "This is one small glass. Its step scatters from glass to glass by 0.6 to 1.2 V, depending on the layer, so only the mean of many is a prediction. A state's shares are as the DFT code divides it among the atoms, and another division would give other shares.", "zero_of_the_shifts": "The blank only adds HfO₂ to HfO₂, which should shift nothing, yet its vacuum step lies 0.21 ± 0.05 V from that of the stack with no layer, for an unknown cause. So the zero of these shifts is unsure by about that much, and those from the blank were mostly more negative than the measured ones.", "threshold_shift_of_all_cells_V": {"mean": -0.43, "standard_error": 0.091, "cells": 123, "mean_from_the_stack_with_no_layer": -0.207}, "r2SCAN": {"vacuum_step_hafnia_less_silica_eV": -0.884, "slab_gap_eV": 4.326, "highest_filled_state_shares": {"O": 0.95, "Si": 0.0, "Hf": 0.04, "P": 0.01}, "lowest_empty_state_shares": {"O": 0.4, "Si": 0.0, "Hf": 0.6, "P": 0.0}, "threshold_shift_V": -0.518, "largest_force_left_eV_per_angstrom": 0.117, "dopants": {"P": {"effective_coordination_number": 3.92, "oxygen_bond_angstrom": 1.539, "share_of_its_oxygens_on_Si": 0.12, "share_of_its_oxygens_on_Hf": 0.88}}, "Si_O_Si_bridges": 44, "oxygens_on_one_Si": 7, "O_O_bonds": 0}, "structure_from_the_learned_potentials": {"cell_angstrom": [10.5, 10.5, 28.0], "elements": "O O O Si O Si Si Si Si O O O Si O O Si O O Si O Si O O Si O Si O Si O Si O O O O O Si O O Si O Si O O O O O O Si O O O O O O O Si O Si Si Si Si O Si O O O O O Si O O O O Hf O Hf Hf O O O O O O O O O Hf Hf O O O Hf O Hf O O O O Hf O Hf O O O Hf O Hf Hf O O O O Hf Hf Hf O Hf Hf O Hf O O O Hf Hf Hf O O O Hf O Hf O O O O O O O O Hf O O O O O O P O P O O O O P P O O", "tags": "10100111100101111100001100001000111111010101001000010001111010110101010022122122122221112121112222212211211121221221111211112212122111212111122211111111111111", "positions_angstrom": [[2.865, 5.013, 10.238], [8.64, 5.703, 7.465], [1.978, 9.711, 8.974], [5.654, 4.928, 6.656], [6.681, 10.021, 8.765], [5.868, 0.902, 9.014], [0.779, 7.158, 11.785], [3.062, 5.26, 11.874], [1.607, 4.773, 9.209], [6.353, 4.644, 8.102], [8.553, 8.902, 7.347], [1.686, 2.079, 12.431], [1.719, 0.686, 8.446], [8.221, 0.711, 11.904], [6.216, 4.733, 13.042], [9.286, 10.197, 11.291], [4.394, 0.517, 9.54], [0.293, 0.03, 11.648], [2.967, 1.622, 5.877], [2.766, 3.223, 5.566], [8.082, 9.222, 8.844], [2.188, 3.916, 7.935], [7.891, 7.788, 9.629], [1.622, 0.915, 11.368], [8.873, 7.211, 5.318], [7.969, 4.474, 8.312], [9.904, 9.843, 5.306], [2.728, 4.519, 6.52], [9.382, 4.039, 12.358], [0.227, 0.651, 5.847], [0.451, 7.987, 6.688], [4.494, 1.259, 5.384], [6.346, 2.021, 12.98], [9.161, 10.094, 9.668], [8.341, 4.538, 9.893], [2.596, 8.307, 9.358], [1.538, 1.517, 9.831], [6.954, 6.897, 11.927], [8.563, 2.838, 5.924], [2.922, 10.452, 11.611], [8.208, 5.837, 5.895], [6.545, 1.745, 10.23], [2.876, 1.287, 7.471], [5.635, 10.248, 11.68], [8.455, 3.114, 7.538], [5.592, 3.574, 5.79], [1.577, 5.848, 12.249], [9.53, 8.482, 6.134], [0.432, 0.506, 7.463], [6.58, 5.996, 5.847], [1.726, 0.815, 5.185], [1.493, 7.724, 10.451], [4.114, 5.325, 6.781], [0.811, 6.047, 8.474], [7.326, 1.817, 5.509], [8.225, 7.461, 11.17], [5.707, 7.084, 14.29], [4.257, 10.027, 10.82], [5.764, 6.234, 12.831], [1.43, 6.865, 7.222], [6.65, 1.09, 11.749], [1.761, 5.754, 6.071], [9.592, 4.701, 10.905], [0.404, 4.182, 10.145], [8.563, 4.352, 5.239], [4.316, 6.308, 12.08], [5.712, 1.647, 7.623], [3.995, 8.532, 10.169], [5.797, 2.002, 6.052], [9.658, 6.419, 11.201], [2.737, 7.598, 7.852], [9.898, 2.016, 5.543], [8.145, 3.032, 21.002], [9.619, 10.031, 22.386], [4.316, 2.284, 14.562], [9.62, 3.031, 22.386], [1.781, 8.281, 21.283], [1.656, 1.071, 19.158], [0.414, 4.779, 22.754], [2.894, 6.531, 20.998], [0.471, 7.976, 13.074], [5.615, 6.533, 20.804], [8.473, 1.282, 22.815], [3.222, 4.781, 22.812], [8.143, 6.534, 21.002], [4.032, 1.734, 18.498], [5.482, 3.31, 18.667], [4.285, 1.556, 16.412], [0.414, 8.282, 22.757], [9.286, 5.906, 18.076], [5.614, 10.031, 20.805], [6.158, 3.36, 14.439], [4.273, 8.42, 18.986], [0.164, 7.357, 15.043], [0.368, 3.03, 20.798], [5.663, 1.281, 22.761], [2.897, 3.031, 20.998], [8.474, 8.283, 22.815], [4.368, 3.03, 22.388], [8.098, 1.845, 17.08], [7.032, 1.282, 21.29], [3.221, 1.282, 22.812], [1.061, 6.576, 16.622], [2.62, 2.864, 16.48], [7.033, 4.782, 21.288], [4.501, 4.963, 18.689], [5.252, 6.831, 18.562], [10.361, 10.205, 18.764], [0.365, 10.03, 20.799], [7.211, 4.285, 19.076], [0.366, 6.532, 20.8], [8.475, 4.784, 22.814], [8.311, 7.605, 17.629], [7.03, 8.283, 21.292], [1.784, 4.78, 21.283], [9.41, 1.288, 19.424], [0.583, 6.543, 18.506], [3.281, 10.029, 18.864], [9.103, 8.084, 15.855], [4.365, 10.031, 22.389], [1.718, 8.745, 19.075], [5.731, 2.906, 16.684], [5.171, 4.974, 15.408], [8.837, 2.956, 18.654], [1.782, 1.282, 21.282], [9.619, 6.532, 22.386], [1.98, 0.832, 14.884], [5.663, 4.781, 22.759], [0.015, 3.239, 17.726], [4.366, 6.53, 22.389], [5.618, 3.03, 20.804], [2.291, 2.792, 14.146], [0.565, 0.088, 16.871], [6.814, 1.394, 19.046], [3.221, 8.281, 22.81], [6.923, 7.84, 19.081], [0.414, 1.282, 22.754], [1.68, 4.86, 19.138], [6.002, 0.274, 16.918], [9.841, 8.259, 18.759], [1.827, 3.01, 18.292], [2.893, 10.032, 20.999], [8.142, 10.032, 21.002], [5.662, 8.281, 22.764], [0.34, 3.514, 14.376], [9.666, 5.697, 14.235], [3.239, 4.118, 12.964], [7.266, 0.68, 17.688], [8.281, 3.607, 14.579], [5.411, 6.431, 15.706], [8.204, 9.978, 17.874], [3.054, 10.263, 16.803], [4.333, 7.088, 16.544], [6.627, 6.591, 16.706], [1.708, 10.252, 15.911], [9.542, 4.204, 13.969], [8.827, 8.75, 11.878], [1.54, 8.902, 15.298]]}, "structure_after_r2SCAN": {"cell_angstrom": [10.5, 10.5, 28.0], "elements": "O O O Si O Si Si Si Si O O O Si O O Si O O Si O Si O O Si O Si O Si O Si O O O O O Si O O Si O Si O O O O O O Si O O O O O O O Si O Si Si Si Si O Si O O O O O Si O O O O Hf O Hf Hf O O O O O O O O O Hf Hf O O O Hf O Hf O O O O Hf O Hf O O O Hf O Hf Hf O O O O Hf Hf Hf O Hf Hf O Hf O O O Hf Hf Hf O O O Hf O Hf O O O O O O O O Hf O O O O O O P O P O O O O P P O O", "tags": "10100111100101111100001100001000111111010101001000010001111010110101010022122122122221112121112222212211211121221221111211112212122111212111122211111111111111", "positions_angstrom": [[2.858, 5.008, 10.195], [8.64, 5.703, 7.465], [2.0, 9.718, 8.96], [5.654, 4.928, 6.656], [6.681, 10.021, 8.765], [5.869, 0.9, 9.009], [0.766, 7.149, 11.706], [3.049, 5.274, 11.813], [1.595, 4.767, 9.192], [6.353, 4.644, 8.102], [8.553, 8.902, 7.347], [1.602, 2.165, 12.33], [1.719, 0.686, 8.446], [8.232, 0.711, 11.884], [6.175, 4.726, 12.905], [9.29, 10.189, 11.277], [4.392, 0.529, 9.532], [0.297, 0.014, 11.633], [2.967, 1.622, 5.877], [2.766, 3.223, 5.566], [8.082, 9.222, 8.844], [2.188, 3.916, 7.935], [7.906, 7.773, 9.582], [1.596, 0.937, 11.348], [8.873, 7.211, 5.318], [7.969, 4.474, 8.312], [9.904, 9.843, 5.306], [2.728, 4.519, 6.52], [9.345, 4.004, 12.302], [0.227, 0.651, 5.847], [0.451, 7.987, 6.688], [4.494, 1.259, 5.384], [6.367, 2.018, 12.937], [9.167, 10.092, 9.655], [8.321, 4.53, 9.885], [2.608, 8.314, 9.344], [1.513, 1.524, 9.808], [6.941, 6.883, 11.831], [8.563, 2.838, 5.924], [2.919, 10.511, 11.606], [8.208, 5.837, 5.895], [6.559, 1.75, 10.208], [2.876, 1.287, 7.471], [5.636, 10.257, 11.662], [8.455, 3.114, 7.538], [5.592, 3.574, 5.79], [1.561, 5.853, 12.194], [9.53, 8.482, 6.134], [0.432, 0.506, 7.463], [6.58, 5.996, 5.847], [1.726, 0.815, 5.185], [1.481, 7.718, 10.387], [4.114, 5.325, 6.781], [0.811, 6.047, 8.474], [7.326, 1.817, 5.509], [8.226, 7.452, 11.121], [5.678, 7.097, 14.144], [4.248, 10.054, 10.819], [5.737, 6.23, 12.706], [1.43, 6.865, 7.222], [6.665, 1.082, 11.716], [1.761, 5.754, 6.071], [9.582, 4.687, 10.874], [0.389, 4.168, 10.113], [8.563, 4.352, 5.239], [4.285, 6.338, 11.977], [5.712, 1.647, 7.623], [3.987, 8.556, 10.18], [5.797, 2.002, 6.052], [9.655, 6.406, 11.146], [2.737, 7.598, 7.852], [9.898, 2.016, 5.543], [8.043, 3.014, 20.747], [9.517, 10.013, 22.132], [4.267, 2.244, 14.362], [9.518, 3.013, 22.132], [1.679, 8.263, 21.029], [1.575, 1.046, 18.911], [0.313, 4.761, 22.499], [2.792, 6.513, 20.744], [0.427, 8.008, 12.949], [5.514, 6.515, 20.55], [8.372, 1.264, 22.56], [3.12, 4.763, 22.558], [8.041, 6.516, 20.748], [3.961, 1.713, 18.261], [5.404, 3.295, 18.432], [4.238, 1.495, 16.178], [0.312, 8.264, 22.502], [9.211, 5.859, 17.847], [5.512, 10.013, 20.551], [6.091, 3.378, 14.33], [4.15, 8.372, 18.812], [0.105, 7.374, 14.892], [0.266, 3.012, 20.544], [5.561, 1.263, 22.507], [2.795, 3.013, 20.744], [8.372, 8.265, 22.561], [4.266, 3.012, 22.134], [8.04, 1.838, 16.844], [6.93, 1.264, 21.036], [3.119, 1.264, 22.557], [1.025, 6.533, 16.412], [2.574, 2.846, 16.263], [6.931, 4.764, 21.034], [4.399, 4.93, 18.449], [5.147, 6.808, 18.36], [10.269, 10.178, 18.508], [0.263, 10.012, 20.545], [7.125, 4.263, 18.829], [0.264, 6.514, 20.545], [8.373, 4.766, 22.559], [8.225, 7.559, 17.415], [6.928, 8.264, 21.037], [1.682, 4.761, 21.029], [9.328, 1.271, 19.178], [0.499, 6.521, 18.278], [3.206, 10.008, 18.649], [9.024, 8.089, 15.664], [4.263, 10.013, 22.135], [1.62, 8.748, 18.814], [5.661, 2.893, 16.453], [4.996, 4.991, 15.214], [8.798, 2.951, 18.421], [1.68, 1.264, 21.028], [9.517, 6.514, 22.132], [1.951, 0.807, 14.662], [5.561, 4.762, 22.504], [-0.018, 3.177, 17.487], [4.264, 6.512, 22.134], [5.516, 3.012, 20.55], [2.238, 2.831, 14.054], [0.503, 0.06, 16.623], [6.724, 1.359, 18.795], [3.119, 8.263, 22.556], [6.818, 7.841, 18.841], [0.312, 1.264, 22.5], [1.58, 4.84, 18.899], [5.956, 0.264, 16.65], [9.744, 8.225, 18.532], [1.785, 2.989, 18.077], [2.791, 10.013, 20.744], [8.041, 10.014, 20.748], [5.56, 8.263, 22.509], [0.282, 3.538, 14.329], [9.619, 5.718, 14.095], [3.232, 4.147, 12.907], [7.21, 0.673, 17.443], [8.221, 3.654, 14.519], [5.322, 6.426, 15.531], [8.134, 9.963, 17.628], [3.0, 10.243, 16.589], [4.272, 7.142, 16.35], [6.547, 6.504, 16.518], [1.665, 10.231, 15.688], [9.489, 4.216, 13.901], [8.788, 8.747, 11.839], [1.538, 8.867, 15.102]]}, "run_times": ["melt and quench of 2 cells with the learned potential PET-MAD, 64 runs (158 atoms): 2,179 to 6,415 s each on 4 vCPUs (AMD EPYC, Intel Xeon).", "r²SCAN relaxation, 128 runs (158 atoms): 103 to 735 s each on 16 vCPUs (AMD EPYC, Intel Xeon).", "HSE06 single point, 4 runs (158 atoms): 361 to 470 s each on 16 vCPUs (AMD EPYC)."]}